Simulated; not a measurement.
{"material": "P-62m Pd₂Si(0001) on P6₃/mmc C(0001)", "family": "joints between two conductors", "design": {"substrate": "C P6_3/mmc", "film": "Pd2Si", "fit": 1}, "method": "One abrupt interface between two stoichiometric slabs in vacuum, at 0 K, with the film strained to the substrate. Indices are on the axes of each space group's standard setting. Each crystal was relaxed beforehand in r²SCAN+rVV10 in VASP. The learned potential PET-MAD ranked its faces and endings, and with D3 chose the arrangement, and but for magnetic metals and some other magnets set the film's thinning and inner displacements and each slab's far face, which DFT holds as they are. r²SCAN+rVV10 in our DFT code (PAW, 480 eV, dipole correction) relaxed up to 6 Å on each side of the interface, and the same atoms of each slab alone, for up to three pairs of endings. The values are those of the pair with the highest work of separation less the cost of its two cuts, which is the potential's less what the bare slabs gain in DFT.", "check_against_measurements": {"summary": "The works were compared with published values for 30 pairs. The 6 pairs of solid elements, whose values rest on estimated surface energies, were 0.27 J/m² off (root mean square), but the 24 of a metal on a carbide, nitride or boride, mostly measured as liquid drops and then raised by 28% (the median by which the solid metals' calculated surface energies exceed their liquids' measured surface tensions), were 1.3 J/m² too high on average, and their differences hardly beat predicting none (1.15 against 1.26 J/m²). The work functions of 41 faces, nearly all of elements, were 0.31 eV off, and 0.11 eV too low on average. Works between other compounds, and the distance, are unchecked. About a fifth of the library was added after this comparison: most of its magnets, ordered alloys and semimetals, every crystal of over 24 atoms, and those with Pr, Nd or a noble gas.", "properties": {"work of separation": {"bar": "missed, with an error in a change of 1.18 J/m², against a bar of 0.45 and 1.44 for predicting no change", "least_change_taken_as_resolved": "1.45 J/m²"}, "contact potential": {"bar": "missed, with an error in a change of 0.41 eV, against a bar of 0.30 and 0.82 for predicting no change", "least_change_taken_as_resolved": "0.45 eV"}}}, "warnings": ["Nothing tests how far the two crystals would react in time, or whether this interface could be grown. Other faces, endings or oxygen contents can give very different values."], "caution": "Some of these results are doubtful; see the notes after them.", "substrate": {"formula": "C", "space_group": "P6_3/mmc", "lattice_lengths_A": [2.456, 2.456, 6.64], "face": "(0001)", "cells_in_the_ending": 1, "outer_planes_before_relaxing": "C₂, C₂ at 3.3 Å", "bare_work_function_eV": 4.3}, "film": {"formula": "Pd2Si", "space_group": "P-62m", "lattice_lengths_A": [6.466, 6.466, 3.492], "face": "(0001)", "cells_in_the_ending": 1, "outer_planes_before_relaxing": "Pd₃Si₂, Pd₃Si at 1.7 Å", "on_the_relaxed_bare_face": "each element's outermost atom lies at a depth of 0.0 Å for Pd and 0.3 Å for Si", "note": "The lattice lengths are the unstrained crystal's, and the bare levels the strained film's.", "bare_work_function_eV": 4.54}, "fit": "1 cell of Pd₂Si(0001) on 7 of C(0001), with [11-20] along [5-4-10], in 36.6 Å² and 92 atoms; the film is strained by +0.5% and +0.5% in the plane and −0.8% along its normal", "values": {"work_of_separation_J_per_m2": 0.54, "shortest_distance_across_A": 3.02, "contact_potential_eV": 0.24}, "standard_errors": {"contact_potential_eV": 0.09}, "definitions": {"work_of_separation_J_per_m2": "The energy to part the interface into two relaxed slabs, with the film still strained.", "shortest_distance_across_A": "The shortest distance between an atom of the substrate and one of the film.", "contact_potential_eV": "The film's work function less the substrate's, on the bare faces that join.", "standard_errors": "Rough allowances for tied endings, a field in a slab, charge in r²SCAN's bands or a semimetal's gap on the k-mesh. They aren't statistical, and leave out the method's own error."}, "search": ["the learned potential PET-MAD, with D3's dispersion, relaxed 32 placings of 2 pairs of endings, and has a work of separation of 0.53 J/m² for this one", "C ends, before relaxing and in one cell of its face, in C₂, C₂ at 3.3 Å", "Pd₂Si ends, before relaxing and in one cell of its face, in Pd₃Si₂, Pd₃Si at 1.7 Å"], "other_endings": ["in the same DFT with Pd₂Si ending in Pd₃Si, Pd₃Si₂ at 1.7 Å, which ranks 0.05 J/m² behind: contact potential +0.39 eV and work of separation 0.50 J/m², with a bare work function of 4.69 eV for Pd₂Si and Si–C nearest across (its joined cell's furthest atom, of Si, moved 0.18 Å)"], "bonding": "shortest distance across 3.02 Å (Pd–C, the film's atom first); contacts within 1.17 times their covalent radii and 0.7 Å of both atoms' shortest: none", "structure": {"cell_A": [[-1.228, 6.381, 0.0], [-4.912, -4.254, 0.0], [0.0, 0.0, 40.32]], "symbols": "C C C C C C C C C C C C C C C C C C C C C C C C C C C C C C C C C C C C C C C C C C C C C C C C C C C C C C C C Pd Pd Pd Si Pd Pd Pd Si Si Pd Pd Pd Si Pd Pd Pd Si Si Pd Pd Pd Si Pd Pd Pd Si Si Pd Pd Pd Si Pd Pd Pd Si Si", "substrate_atoms": 56, "positions_from_the_learned_potential_A": [[-3.7, -2.13, 7.45], [-3.7, -0.71, 7.45], [-3.69, -2.13, 10.95], [-2.46, -1.42, 10.95], [-3.65, -2.17, 14.44], [-3.65, -0.75, 14.44], [-3.64, -2.22, 17.92], [-2.41, -1.51, 17.92], [-4.93, -0.0, 7.45], [-4.93, 1.41, 7.45], [-4.92, -0.0, 10.95], [-3.69, 0.71, 10.95], [-4.88, -0.04, 14.44], [-4.88, 1.37, 14.44], [-4.87, -0.09, 17.92], [-3.64, 0.62, 17.92], [-2.48, -0.0, 7.45], [-2.48, 1.41, 7.45], [-2.46, -0.0, 10.95], [-1.23, 0.71, 10.95], [-2.43, -0.04, 14.44], [-2.43, 1.37, 14.43], [-2.41, -0.09, 17.92], [-1.18, 0.62, 17.91], [-3.7, 2.12, 7.45], [-3.7, 3.54, 7.45], [-3.69, 2.12, 10.95], [-2.46, 2.83, 10.95], [-3.65, 2.08, 14.43], [-3.65, 3.5, 14.43], [-3.64, 2.03, 17.9], [-2.41, 2.74, 17.89], [-0.02, -0.0, 7.45], [-4.93, -2.84, 7.45], [-0.01, -0.0, 10.95], [-4.92, 2.83, 10.95], [-6.11, 2.08, 14.43], [-4.88, -2.88, 14.43], [-6.09, 2.03, 17.9], [-4.86, 2.74, 17.91], [-1.25, 2.12, 7.45], [-1.25, 3.54, 7.45], [-1.23, 2.12, 10.95], [-4.92, -1.42, 10.95], [-1.2, 2.08, 14.43], [-1.2, 3.5, 14.44], [-1.18, 2.03, 17.9], [-4.87, -1.51, 17.92], [-2.48, 4.25, 7.45], [-1.25, -0.71, 7.45], [-2.46, 4.25, 10.95], [-1.23, 4.96, 10.95], [-2.43, 4.21, 14.43], [-1.2, -0.75, 14.43], [-2.41, 4.16, 17.9], [-1.18, 4.87, 17.9], [-4.11, 1.62, 32.73], [-2.54, 4.76, 32.73], [-0.6, 1.83, 32.73], [-3.64, -0.81, 32.87], [-3.32, -2.51, 31.11], [-5.28, -0.24, 31.11], [-2.33, 0.33, 31.11], [-2.42, 2.74, 31.26], [-6.1, 2.03, 31.26], [-4.13, 1.71, 29.41], [-2.45, 4.73, 29.41], [-0.67, 1.77, 29.41], [-3.64, -0.81, 29.41], [-3.32, -2.5, 27.71], [-5.27, -0.25, 27.71], [-2.34, 0.32, 27.71], [-2.42, 2.74, 27.71], [-6.1, 2.03, 27.71], [-4.13, 1.7, 25.98], [-2.46, 4.73, 25.97], [-0.66, 1.77, 25.98], [-3.64, -0.81, 25.98], [-3.33, -2.5, 24.25], [-5.26, -0.23, 24.25], [-2.34, 0.31, 24.25], [-2.41, 2.74, 24.36], [-6.1, 2.03, 24.32], [-4.08, 1.68, 22.54], [-2.5, 4.7, 22.54], [-0.67, 1.82, 22.54], [-3.64, -0.81, 22.44], [-3.34, -2.55, 20.8], [-5.3, -0.2, 20.81], [-2.29, 0.33, 20.81], [-2.41, 2.74, 21.09], [-6.1, 2.03, 21.22]], "relaxed_positions_A": [[-3.7, -2.13, 7.45], [-3.7, -0.71, 7.45], [-3.69, -2.13, 10.95], [-2.46, -1.42, 10.95], [-3.65, -2.21, 14.31], [-3.65, -0.79, 14.31], [-3.63, -2.16, 17.67], [-2.4, -1.45, 17.66], [-4.93, -0.0, 7.45], [-4.93, 1.41, 7.45], [-4.92, -0.0, 10.95], [-3.69, 0.71, 10.95], [-4.87, -0.08, 14.31], [-4.87, 1.33, 14.31], [-4.86, -0.03, 17.67], [-3.63, 0.68, 17.66], [-2.48, -0.0, 7.45], [-2.48, 1.41, 7.45], [-2.46, -0.0, 10.95], [-1.23, 0.71, 10.95], [-2.42, -0.09, 14.31], [-2.42, 1.33, 14.31], [-2.4, -0.03, 17.67], [-1.17, 0.68, 17.64], [-3.7, 2.12, 7.45], [-3.7, 3.54, 7.45], [-3.69, 2.12, 10.95], [-2.46, 2.83, 10.95], [-3.65, 2.04, 14.31], [-3.65, 3.46, 14.31], [-3.63, 2.1, 17.62], [-2.4, 2.81, 17.61], [-0.02, -0.0, 7.45], [-4.93, -2.84, 7.45], [-0.01, -0.0, 10.95], [-4.92, 2.83, 10.95], [-6.1, 2.04, 14.31], [-4.87, -2.92, 14.31], [-6.09, 2.1, 17.64], [-4.86, 2.8, 17.64], [-1.25, 2.12, 7.45], [-1.25, 3.54, 7.45], [-1.23, 2.12, 10.95], [-4.92, -1.42, 10.95], [-1.19, 2.04, 14.31], [-1.19, 3.46, 14.31], [-1.17, 2.1, 17.62], [-4.86, -1.45, 17.66], [-2.48, 4.25, 7.45], [-1.25, -0.71, 7.45], [-2.46, 4.25, 10.95], [-1.23, 4.96, 10.95], [-2.42, 4.17, 14.31], [-1.19, -0.79, 14.31], [-2.4, 4.22, 17.62], [-1.18, 4.93, 17.64], [-4.11, 1.64, 32.59], [-2.53, 4.78, 32.59], [-0.59, 1.85, 32.59], [-3.64, -0.79, 32.73], [-3.31, -2.49, 30.97], [-5.28, -0.22, 30.97], [-2.32, 0.35, 30.98], [-2.41, 2.76, 31.12], [-6.1, 2.05, 31.12], [-4.13, 1.73, 29.28], [-2.45, 4.75, 29.28], [-0.67, 1.79, 29.27], [-3.64, -0.79, 29.27], [-3.31, -2.48, 27.57], [-5.27, -0.22, 27.57], [-2.34, 0.34, 27.57], [-2.41, 2.76, 27.57], [-6.1, 2.05, 27.57], [-4.12, 1.72, 25.84], [-2.45, 4.75, 25.84], [-0.66, 1.79, 25.84], [-3.64, -0.79, 25.84], [-3.33, -2.47, 24.09], [-5.25, -0.22, 24.09], [-2.34, 0.33, 24.09], [-2.41, 2.76, 24.21], [-6.1, 2.05, 24.2], [-4.08, 1.7, 22.38], [-2.5, 4.73, 22.38], [-0.66, 1.84, 22.38], [-3.64, -0.79, 22.27], [-3.32, -2.55, 20.66], [-5.33, -0.18, 20.66], [-2.27, 0.37, 20.66], [-2.41, 2.76, 20.97], [-6.09, 2.05, 21.08]], "largest_force_eV_per_A": 0.059}, "notes_on_the_results": {"warnings": ["C has few states at its Fermi level, which its faces, strain or doping can therefore move, and it's calculated without spin–orbit coupling. On this k-mesh its slab shows a gap of 0.17 eV, within which that level is unsure, and the standard errors allow half of it."]}, "run_times": ["structure search with the learned potential PET-MAD and D3 (92 atoms): 254 s on 16 vCPUs (Intel Xeon).", "r²SCAN+rVV10 relaxation of a slab in our DFT code, 5 runs (36 to 92 atoms): 36 to 596 s each on 16 vCPUs (AMD EPYC).", "r²SCAN+rVV10 single point of a slab in our DFT code, 5 runs (36 to 92 atoms): 105 to 407 s each on 16 vCPUs (AMD EPYC, Intel Xeon)."]}